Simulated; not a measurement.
{"formula": "Ba3Sr3Ag2Zn", "space_group": "Amm2", "property": "relaxed structure and formation energy", "method": {"name": "r²SCAN", "program": "dft", "known_error": "On alloys and other crystals with few anions or none in our tests, it missed measured formation enthalpies by 0.05 eV per atom and volumes by 1.5% on average. Its competing phases and elements may have used any of our builds. Put on one zero, their energies agreed within 0.13 meV per atom in nine of ten, but about one magnetic run in fifty ended in another state."}, "notes": ["A learned potential took the relaxation's first steps, and DFT finished it. No distortion of lower symmetry was looked for, except any that an order of spins or orbitals brings, so the crystal may be unstable against one.", "The hull is built from a list of measured and predicted phases of these elements, in the same method. Most of those were relaxed by a learned potential and then loosely by DFT, which in a few left the potential's cell as it was.", "In our tests the cohesive energies of 22 transition metals missed by 0.4 eV per atom on average, and a compound carries its elements' errors in proportion.", "The states at the Fermi level are averaged over about 0.1 eV.", "A label such as Ba1 counts that element's sites, in the structure's order.", "The formation energy is relative to bcc Ba, fcc Sr (ferromagnetic in r²SCAN, unlike the real metal; the moments lower that metal by about 8 meV per Sr atom), fcc Ag and hcp Zn.", "Our list of phases has no other structure of this formula, so none was compared.", "r²SCAN can give a metal moments that are too large, or that the real one lacks, and can choose the wrong order."], "caution": "Some of these results are doubtful; see the notes after them.", "values": {"formation_energy_eV_per_atom": -0.092, "energy_above_hull_meV_per_atom": 91, "cohesive_energy_eV_per_atom": 2.17, "band_gap_eV": 0.0, "states_at_fermi_level_per_eV_per_atom": 0.83, "unenhanced_sommerfeld_coefficient_mJ_per_K2_per_mol_of_atoms": 1.96, "density_g_per_cm3": 4.38, "volume_Å3_per_atom": 40.25, "magnetic_order": "antiferromagnetic", "kind_of_order_is_decided_in_this_method": true, "net_moment_μB_per_formula_unit": 0.0, "dimensions_of_bonding": 3, "is_polar": true, "nearest_neighbours_Å": {"Ba–Ag": 3.36, "Ba–Zn": 3.44, "Sr–Zn": 3.54, "Sr–Ag": 3.58}, "neighbours": {"Ba1": "2 Ag at 3.37 Å, 2 Zn at 3.44 Å, 2 Ba at 3.92 Å and 6 Sr (2 at 3.96 and 4 at 4.14 Å) [distorted cuboctahedron]", "Ba2": "2 Ag at 3.36 and 3.39 Å, 2 Zn at 3.51 Å, 2 Ba at 3.92 and 4.11 Å and 6 Sr (2 at 3.96, 2 at 4.12 and 2 at 4.18 Å)", "Sr1": "1 Zn at 3.54 Å, 4 Ag at 3.82 Å and 6 Ba (2 at 3.96 and 4 at 4.12 Å)", "Sr2": "4 Ag (2 at 3.58 and 2 at 3.89 Å), 1 Zn at 3.73 Å and 6 Ba (2 at 3.96, 2 at 4.14 and 2 at 4.18 Å)", "Ag": "3 Ba (1 at 3.36, 1 at 3.37 and 1 at 3.39 Å) and 6 Sr (2 at 3.58, 2 at 3.82 and 2 at 3.89 Å)", "Zn": "6 Ba (2 at 3.44 and 4 at 3.51 Å) and 3 Sr (1 at 3.54 and 2 at 3.73 Å)"}, "lowest_mixture_of_other_formulas": [{"formula": "Sr3Ag2", "space_group": "R-3", "share_of_atoms": 0.47, "formation_energy_eV_per_atom": -0.236, "structure_is_from": "the Materials Project"}, {"formula": "Ba2Zn", "space_group": "I4/mmm", "share_of_atoms": 0.333, "formation_energy_eV_per_atom": -0.149, "structure_is_from": "the Materials Project"}, {"formula": "Ba13Sr2", "space_group": "P-1", "share_of_atoms": 0.128, "formation_energy_eV_per_atom": -0.022, "structure_is_from": "Alexandria"}, {"formula": "SrAg", "space_group": "Pnma", "share_of_atoms": 0.068, "formation_energy_eV_per_atom": -0.289, "structure_is_from": "the Materials Project"}], "energy_above_that_mixture_meV_per_atom": 91}, "structure": {"cell": {"a": 5.244, "b": 15.814, "c": 8.738}, "sites": [["Ba", "2a", 0, 0, 0], ["Ba", "4d", 0, 0.1298, 0.3828], ["Sr", "2b", 0.5, 0, 0.6603], ["Sr", "4e", 0.5, 0.2019, 0.0331], ["Ag", "4d", 0, 0.167, 0.761], ["Zn", "2b", 0.5, 0, 0.2546]], "relaxed_in": "r²SCAN", "before_relaxation": {"source": "a calculated one from the Alexandria database", "space_group": "P-62m", "cell": {"a": 9.035, "c": 5.161}, "sites": [["Ba", "3f", 0.2536, 0, 0], ["Sr", "3g", 0.5877, 0, 0.5], ["Ag", "2c", "1/3", "2/3", 0], ["Zn", "1b", 0, 0, 0.5]]}}, "notes_on_the_results": {"notes": ["In a separate calculation of its elastic constants at 0 K, a strain lowered the structure's energy, so it came out mechanically unstable. These values are for it undistorted.", "The crystal's relaxation began in space group P-62m with 9 atoms in the primitive cell, and didn't keep that symmetry."]}, "run_times": {"relaxation_and_ground_state": ["The learned potential PET-MAD, first guess at the structure, which DFT may not use (9 atoms): 14 s on 4 vCPUs (AMD EPYC).", "r²SCAN single point, 4 runs (9 atoms): from 16 s (112 k-points, light settings) to 2.7 min (112 k-points, spin-polarised, light settings) on 4 vCPUs (Intel Xeon), summing to 5.6 min.", "r²SCAN single point, 4 runs (18 atoms, spin-polarised, light settings): from 29 s (56 k-points) to 50 s (4×4×4 k-mesh) on 16 vCPUs, summing to 2.8 min.", "r²SCAN relaxation, 3 runs (spin-polarised): from 29 s (9 atoms, 360 k-points, 2 steps) to 2.3 min (18 atoms, 180 k-points, 6 steps) on 16 vCPUs, summing to 4.7 min.", "r²SCAN single point with band energies (18 atoms, 180 k-points, bands at 90 k-points, spin-polarised): 2.0 min on 16 vCPUs (AMD EPYC).", "Together these used 2.9 vCPU-hours."]}}